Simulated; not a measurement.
{"material": "ZrO2 with S on 3.12% of the anion sites, stress-free", "series": ["Fluorite oxides with 2 S on anion sites, in a cell of 32 formula units, stress-free: the host changes", "ZrO2 with n S on anion sites, in a cell of 32 formula units, stress-free: the number n changes"], "method": "Plane-wave PAW DFT in our DFT code, with static nuclei, in a neutral periodic cell of 32 formula units, Zr32O62S2. Structures were searched with the learned potential PET-MAD, which also proposed the steps, and relaxed on r²SCAN+rVV10's forces at the k-point (¼, ¼, ¼). Values in r²SCAN, PBEsol and LDA are each relaxed again in that functional, on its own lattice, and HSE06's are single points on the r²SCAN+rVV10 structures. Energies, gaps and charges are taken on four k-points that include Γ, after a search for lower electronic states, which also tries spin in the main method, and in the others if the gap is narrow. A gap is between the last filled and the first empty level there, a defect's included. The smooth cutoff is centred at 570 eV, or 510 eV in HSE06. The cell's edges are free and its angles held. The polar phase's long axis is a, its polar and spacer layers alternate along b, and its polar axis is c. Space groups are those of the pure oxides. The starting state was tested for a plateau by relaxing its atoms further, towards 0.001 eV/Å, and then its cell if they moved, and any fall of over 0.5 meV per formula unit was kept. The reversed states and any minimum on a route weren't tested so. Coordinations are Hoppe's effective ones, with their weighted bond lengths. The dopants' and vacancies' sites aren't searched again in the reversed state, so it can differ in energy. Uniform reversal is a climbing elastic band on which the rows of anions along c are held in step, as is the ions' net shift along a and b. The atoms are otherwise free. A barrier is its top over the starting state. That top wasn't tested for a second unstable direction, so a lower way may lie beside it. The polarisation is half the charge that a reversal moves along c, by Berry phases. Those phases, and the images' and the reversed state's energies, are at (¼, ¼, ¼). The steepest slope is the field along c at which the band's own path would run downhill throughout. Nothing is relaxed in a field, so it only estimates the intrinsic coercive field. Real films switch by nuclei and moving walls, at lower fields. The free path holds no atoms, and its barrier depends on the cell's size. It was searched with PET-MAD, on which its way between the saddles rests. The other methods have only the saddle that is highest in the main one.", "known_errors": ["The checks against measurements give mean differences, for r²SCAN+rVV10 unless another method is named. Our marks were set beforehand. A value's is in brackets, and changes between compositions or stresses have to be within 50% of their size, with 80% going the right way.", "The polarisation by the tetragonal route, against spontaneous ones inferred from Y-doped HfO2 films: 12% off on 3 values (mark 20%). This met our marks.", "That polarisation, against √3 times the remanent one of (111) HfO2 films with Ce, Y or Zr: 2.1 times as large on 5 values (mark 20%); the changes are 46% off; 2 of 2 go the right way. This missed our marks. A remanent value counts only the part of a film that is polar and switches.", "The steepest slope of a uniform reversal's energy against its polarisation, on the route where it's least, against the coercive fields along c of (111) HfO2 films with Ce, Y or Zr: 7.7 times as large on 5 values (mark 50%). This missed our marks. Films switch by nuclei and moving walls.", "Barriers have no measured values. Other dopants weren't checked, nor the effects of vacancies or strain.", "VASP's r²SCAN+rVV10 differs by 4% on 22 barriers (of 74 meV per formula unit on average).", "In undoped crystals, on 24 barriers (of 106 meV per formula unit on average), the differences from the RPA are 5% for r²SCAN+rVV10, 7% for r²SCAN, 5% for PBEsol, 9% for LDA and 12% for HSE06.", "The free path is searched twice, the second time harder, and the lower sound one is kept. ", "Our DFT code warns that the Berry phases' mesh is coarse, but 2×2×4 k-points changed 15 polarisations by 0.3% at most.", "Another quasi-random arrangement of the dopants changed 48 uniform barriers by 11% on average, and 37 meV per formula unit at most."], "starting_state": {"r²SCAN+rVV10": {"a_b_c_A": [5.302, 5.096, 5.096], "volume_per_cation_site_A3": 34.42, "by_element": {"Zr": {"coordination": 6.6, "bond_A": 2.155, "bader_charge_e": 2.67}, "O": {"coordination": 3.4, "bond_A": 2.15, "bader_charge_e": -1.34}, "S": {"coordination": 3.5, "bond_A": 2.499, "bader_charge_e": -1.13}}, "mean_anion_shifts_from_fluorite_A": {"tetragonal_along_a": 0.369, "polar_along_c": 0.331, "antipolar_along_c": 0.328}}, "gap_eV": {"r²SCAN+rVV10": 2.86, "HSE06": 3.7}}, "uniform_reversal": {"by the tetragonal structure": {"motion": "The threefold oxygens go back through their fluorite sites, and the same layers end polar.", "barrier_meV_per_formula_unit": {"r²SCAN+rVV10": 80.3, "r²SCAN": 70.8, "PBEsol": 77.2, "LDA": 84.7, "HSE06": 68.8}, "polarisation_uC_per_cm2": {"r²SCAN+rVV10": 60.4, "r²SCAN": 58.2, "PBEsol": 60.8, "LDA": 62.7}, "steepest_slope_as_a_field_there_and_back_MV_per_cm": {"r²SCAN+rVV10": [16.6, 14.8], "r²SCAN": [14.6, 16.9], "PBEsol": [17.0, 15.3], "LDA": [19.9, 19.3]}, "reversed_state's_energy_meV_per_formula_unit": {"r²SCAN+rVV10": 0.0, "r²SCAN": 0.0, "PBEsol": 0.0, "LDA": 0.0}, "r²SCAN+rVV10": {"tetragonal_minimum": "a distorted one, in which only 28% of the Hf and Zr that could have eight bonds keep them", "anions'_mean_travel_against_the_cations_A": 0.662, "effective_charge_of_an_anion_over_that_travel_e": -1.96, "images": {"charge_switched_uC_per_cm2": [0.0, 8.6, 17.4, 27.8, 38.2, 52.9, 59.4, 68.1, 79.7, 89.9, 101.3, 111.6, 120.9], "energy_meV_per_formula_unit": [0.0, 15.5, 46.3, 72.8, 80.3, 68.6, 54.9, 64.4, 72.5, 66.9, 47.5, 16.4, 0.0], "largest_force_left_eV_per_A": 0.06}}, "top": {"r²SCAN+rVV10": {"a_b_c_A": [5.311, 5.135, 5.14], "volume_per_cation_site_A3": 35.04, "by_element": {"Zr": {"coordination": 6.1, "bond_A": 2.138, "bader_charge_e": 2.67}, "O": {"coordination": 3.1, "bond_A": 2.137, "bader_charge_e": -1.34}, "S": {"coordination": 3.5, "bond_A": 2.47, "bader_charge_e": -1.13}}, "mean_anion_shifts_from_fluorite_A": {"tetragonal_along_a": 0.338, "polar_along_c": 0.121, "antipolar_along_c": 0.125}}, "gap_eV": {"r²SCAN+rVV10": 2.7, "HSE06": 3.51}}}, "with the layers changing roles": {"motion": "The spacer layers turn polar as the polar ones turn into spacers. Halfway is the Pbcn structure, or the tetragonal one where the antipolar shift vanishes.", "barrier_meV_per_formula_unit": {"r²SCAN+rVV10": 77.5, "r²SCAN": 68.6, "PBEsol": 75.1, "HSE06": 66.1}, "polarisation_uC_per_cm2": {"r²SCAN+rVV10": 54.8, "r²SCAN": 52.2, "PBEsol": 55.6, "LDA": 57.9}, "steepest_slope_as_a_field_there_and_back_MV_per_cm": {"r²SCAN+rVV10": [12.1, 7.9], "r²SCAN": [11.0, 7.1], "PBEsol": [12.1, 8.1]}, "reversed_state's_energy_meV_per_formula_unit": {"r²SCAN+rVV10": 38.6, "r²SCAN": 32.6, "PBEsol": 34.4, "LDA": 39.9}, "no_field": "In LDA the band takes another way, or is too irregular for one.", "antipolar_shift_near_halfway_A": {"r²SCAN+rVV10": 0.07, "r²SCAN": 0.08, "PBEsol": 0.06, "LDA": 0.01}, "r²SCAN+rVV10": {"anions'_mean_travel_against_the_cations_A": 0.599, "effective_charge_of_an_anion_over_that_travel_e": -1.97, "images": {"charge_switched_uC_per_cm2": [0.0, 6.7, 13.4, 20.3, 27.5, 35.1, 43.6, 53.8, 61.8, 67.1, 80.0, 88.9, 97.3, 102.6, 106.7, 109.2, 108.8, 109.7, 108.4, 109.8, 109.6], "energy_meV_per_formula_unit": [0.0, 6.2, 21.3, 39.2, 55.7, 67.6, 72.7, 75.2, 77.3, 77.5, 74.1, 65.9, 52.8, 44.1, 39.8, 38.7, 38.8, 38.7, 38.9, 38.7, 38.6], "largest_force_left_eV_per_A": 0.08}}, "top": {"r²SCAN+rVV10": {"a_b_c_A": [5.315, 5.132, 5.135], "volume_per_cation_site_A3": 35.01, "by_element": {"Zr": {"coordination": 6.0, "bond_A": 2.137, "bader_charge_e": 2.67}, "O": {"coordination": 3.1, "bond_A": 2.136, "bader_charge_e": -1.34}, "S": {"coordination": 3.8, "bond_A": 2.484, "bader_charge_e": -1.13}}, "mean_anion_shifts_from_fluorite_A": {"tetragonal_along_a": 0.322, "polar_along_c": -0.032, "antipolar_along_c": 0.076}}, "gap_eV": {"r²SCAN+rVV10": 2.9, "HSE06": 3.74}}}, "across the cation planes": {"motion": "The threefold oxygens go on through a plane of cations, by the Pbcm structure. That moves charge the opposite way to the other two routes.", "barrier_meV_per_formula_unit": {"r²SCAN+rVV10": 87.8, "r²SCAN": 96.7, "PBEsol": 92.7, "LDA": 91.4, "HSE06": 112.2}, "polarisation_uC_per_cm2": {"r²SCAN+rVV10": 58.3, "r²SCAN": 59.8, "PBEsol": 58.4, "LDA": 58.3}, "steepest_slope_as_a_field_there_and_back_MV_per_cm": {"r²SCAN+rVV10": [10.6, 10.5], "r²SCAN": [11.2, 11.2], "PBEsol": [11.2, 11.2], "LDA": [11.4, 11.4]}, "reversed_state's_energy_meV_per_formula_unit": {"r²SCAN+rVV10": 0.1, "r²SCAN": 0.1, "PBEsol": 0.1, "LDA": 0.2}, "r²SCAN+rVV10": {"anions'_mean_travel_against_the_cations_A": 0.613, "effective_charge_of_an_anion_over_that_travel_e": -2.04, "images": {"charge_switched_uC_per_cm2": [0.0, 7.9, 17.8, 29.9, 43.7, 58.2, 73.0, 86.9, 99.0, 108.7, 116.6], "energy_meV_per_formula_unit": [0.0, 6.4, 25.0, 52.3, 77.6, 87.8, 77.1, 51.4, 24.3, 6.2, 0.1], "largest_force_left_eV_per_A": 0.03}}, "top": {"r²SCAN+rVV10": {"a_b_c_A": [5.336, 5.042, 5.031], "volume_per_cation_site_A3": 33.84, "by_element": {"Zr": {"coordination": 6.1, "bond_A": 2.135, "bader_charge_e": 2.66}, "O": {"coordination": 3.1, "bond_A": 2.122, "bader_charge_e": -1.33}, "S": {"coordination": 3.9, "bond_A": 2.569, "bader_charge_e": -1.17}}, "mean_anion_shifts_from_fluorite_A": {"tetragonal_along_a": 0.373, "polar_along_c": 0.629, "antipolar_along_c": 0.629}}, "gap_eV": {"r²SCAN+rVV10": 2.91, "HSE06": 3.73}}}}, "easiest_uniform_route": {"r²SCAN+rVV10": "with the layers changing roles", "r²SCAN": "with the layers changing roles", "PBEsol": "with the layers changing roles", "HSE06": "with the layers changing roles"}, "lowest_free_path_found": {"search": "PET-MAD relaxed 14 paths, towards 3 reversed states. The one that was kept, by its r²SCAN+rVV10 top, began as the route across the cation planes, taken by single rows of oxygen. It has 5 high summits in PET-MAD, of which r²SCAN+rVV10 refined 1.", "barrier_meV_per_formula_unit": {"r²SCAN+rVV10": 32.0, "r²SCAN": 31.9, "PBEsol": 28.3, "LDA": 31.6, "HSE06": 34.9}, "PET-MAD": {"deepest_well_on_the_way_under_both_polar_states_meV_per_formula_unit": 19}, "r²SCAN+rVV10": {"barrier_eV_per_cell": 1.02, "barrier_over_the_lowest_uniform_one": 0.41, "rows_of_oxygen_at_the_top": {"under a fifth of the way": 0, "on their way": 5, "over four fifths of the way": 3}}, "top": {"r²SCAN+rVV10": {"a_b_c_A": [5.305, 5.07, 5.122], "volume_per_cation_site_A3": 34.44, "by_element": {"Zr": {"coordination": 6.5, "bond_A": 2.147, "bader_charge_e": 2.67}, "O": {"coordination": 3.3, "bond_A": 2.141, "bader_charge_e": -1.34}, "S": {"coordination": 3.8, "bond_A": 2.556, "bader_charge_e": -1.15}}, "mean_anion_shifts_from_fluorite_A": {"tetragonal_along_a": 0.332, "polar_along_c": 0.749, "antipolar_along_c": 0.748}}, "gap_eV": {"r²SCAN+rVV10": 3.0, "HSE06": 3.82}}}, "changes": {"from": "ZrO2, stress-free", "the barrier to uniform reversal by the tetragonal structure, in meV per formula unit": {"r²SCAN+rVV10": 38.1, "r²SCAN": 30.0, "PBEsol": 35.7, "LDA": 45.7, "HSE06": 27.7, "methods_agree_on_the_sign": "yes"}, "the barrier to uniform reversal with the layers changing roles, in meV per formula unit": "Not compared, as the two cases' bands pass by different structures halfway.", "the barrier to uniform reversal across the cation planes, in meV per formula unit": {"r²SCAN+rVV10": -41.3, "r²SCAN": -45.7, "PBEsol": -42.1, "LDA": -39.3, "HSE06": -51.6, "methods_agree_on_the_sign": "yes"}, "the barrier on the lowest free path found, in meV per formula unit": {"r²SCAN+rVV10": -10.2, "r²SCAN": -8.9, "PBEsol": -13.3, "LDA": -6.7, "HSE06": -6.0, "methods_agree_on_the_sign": "yes", "note": "The two paths lead to different reversed states, by different routes, which the methods can rank differently. The two paths differ in kind, as only one has its rows in step at its top."}, "the polarisation that reverses by the tetragonal structure, in μC/cm²": {"r²SCAN+rVV10": 6.7, "r²SCAN": 6.5, "PBEsol": 6.3, "LDA": 6.3, "methods_agree_on_the_sign": "yes"}, "the polarisation that reverses across the cation planes, in μC/cm²": {"r²SCAN+rVV10": -8.2, "r²SCAN": -8.0, "PBEsol": -7.8, "LDA": -7.8, "methods_agree_on_the_sign": "yes"}}, "r²SCAN+rVV10_structure_at_the_top_with_the_layers_changing_roles": {"cell_A": [[10.629, 0.0, 0.0], [0.0, 10.264, 0.0], [0.0, 0.0, 10.269]], "fractional_positions": {"Zr": "0.0121 0.0049 0.0236; 0.0040 0.0022 0.5265; 0.9559 0.2327 0.2905; 0.0002 0.2599 0.7805; 0.0042 0.5269 0.0035; 0.0044 0.4992 0.5338; 0.9821 0.7537 0.2676; 0.0009 0.7637 0.7745; 0.2424 0.9952 0.2703; 0.2488 0.9984 0.7653; 0.2552 0.2330 0.0050; 0.2569 0.2493 0.5153; 0.2157 0.5251 0.2923; 0.2561 0.4966 0.7658; 0.2684 0.7473 0.0163; 0.2525 0.7576 0.5244; 0.5052 0.9984 0.0223; 0.5055 0.9891 0.5249; 0.5023 0.2422 0.2737; 0.5000 0.2420 0.7661; 0.5141 0.4999 0.0160; 0.5043 0.4881 0.5243; 0.4948 0.7472 0.2754; 0.5018 0.7454 0.7687; 0.7377 0.9888 0.2745; 0.7540 0.0058 0.7805; 0.7453 0.2486 0.0279; 0.7549 0.2582 0.5386; 0.7402 0.4961 0.2776; 0.7527 0.5060 0.7781; 0.7469 0.7472 0.0244; 0.7602 0.7549 0.5309", "O": "0.1624 0.1031 0.1263; 0.0844 0.1288 0.3944; 0.1564 0.1213 0.6403; 0.1010 0.1289 0.8906; 0.1536 0.3948 0.4257; 0.0960 0.3797 0.6594; 0.1589 0.3773 0.8926; 0.1457 0.6376 0.1388; 0.0760 0.6309 0.3932; 0.1601 0.6194 0.6332; 0.1080 0.6345 0.8811; 0.0823 0.8800 0.1575; 0.1482 0.8798 0.4050; 0.1026 0.8762 0.6488; 0.1563 0.8811 0.9005; 0.4069 0.1305 0.1304; 0.3343 0.1291 0.3804; 0.4046 0.1229 0.6337; 0.3544 0.1152 0.8810; 0.4090 0.3587 0.4131; 0.3501 0.3700 0.6475; 0.4118 0.3674 0.8893; 0.4137 0.6497 0.1264; 0.3375 0.6343 0.3924; 0.4087 0.6217 0.6429; 0.3551 0.6187 0.8900; 0.3417 0.8799 0.1492; 0.3976 0.8740 0.4029; 0.3524 0.8707 0.6537; 0.4093 0.8644 0.9027; 0.6501 0.1155 0.1427; 0.5825 0.0975 0.3832; 0.6543 0.1195 0.6439; 0.6001 0.1273 0.8947; 0.5965 0.3653 0.1436; 0.6500 0.3590 0.4000; 0.6049 0.3698 0.6518; 0.6587 0.3846 0.9035; 0.6530 0.6144 0.1379; 0.5793 0.5996 0.3794; 0.6585 0.6194 0.6389; 0.6073 0.6310 0.8897; 0.5925 0.8712 0.1502; 0.6470 0.8558 0.3987; 0.6039 0.8691 0.6494; 0.6580 0.8822 0.9026; 0.8931 0.1079 0.1466; 0.8238 0.1248 0.3987; 0.9081 0.1410 0.6395; 0.8491 0.1399 0.8900; 0.8257 0.3523 0.1710; 0.8943 0.3767 0.4132; 0.8515 0.3872 0.6548; 0.9033 0.3892 0.9010; 0.8962 0.6183 0.1406; 0.8299 0.6328 0.3895; 0.9086 0.6409 0.6423; 0.8549 0.6385 0.8907; 0.8346 0.8591 0.1574; 0.8971 0.8813 0.4012; 0.8538 0.8878 0.6505; 0.9054 0.8862 0.8986", "S": "0.0849 0.3604 0.1493; 0.3467 0.3954 0.1505"}}, "notes_on_the_results": {"doubts": ["In LDA the band with the layers changing roles settled on another way than in r²SCAN+rVV10, so its top (74.6 meV per formula unit) isn't counted as this route's barrier."]}, "run_times": ["tighter r²SCAN+rVV10 relaxations of the phases in our DFT code, 5 runs (96 atoms): 44 to 72 s each on 8 vCPUs (AMD EPYC 9755).", "one route's r²SCAN+rVV10 relaxations and elastic bands in our DFT code, with starts and steps from PET-MAD, 4 runs (96 atoms): 760 to 2,494 s each on 8 vCPUs (AMD EPYC 9755).", "a search for paths with PET-MAD, and its r²SCAN+rVV10 saddles in our DFT code, 2 runs (96 atoms): 1,626 to 2,410 s each on 16 vCPUs (AMD EPYC 9755).", "r²SCAN+rVV10 single points in our DFT code, with a search for lower electronic states and Bader charges (96 atoms): 1,660 s on 8 vCPUs (AMD EPYC 9755).", "the phases, bands and saddle relaxed again in r²SCAN, in our DFT code, with steps from PET-MAD (96 atoms): 3,235 s on 8 vCPUs (AMD EPYC 9755).", "tighter r²SCAN relaxations of the phases in our DFT code (96 atoms): 236 s on 8 vCPUs (AMD EPYC 9755).", "r²SCAN single points in our DFT code, with a search for lower electronic states (96 atoms): 823 s on 8 vCPUs (AMD EPYC 9755).", "the phases, bands and saddle relaxed again in PBEsol, in our DFT code, with steps from PET-MAD (96 atoms): 2,051 s on 8 vCPUs (AMD EPYC 9755).", "tighter PBEsol relaxations of the phases in our DFT code (96 atoms): 178 s on 8 vCPUs (AMD EPYC 9755).", "PBEsol single points in our DFT code, with a search for lower electronic states (96 atoms): 193 s on 8 vCPUs (AMD EPYC 9755).", "the phases, bands and saddle relaxed again in LDA, in our DFT code, with steps from PET-MAD (96 atoms): 5,075 s on 8 vCPUs (AMD EPYC 9755).", "tighter LDA relaxations of the phases in our DFT code (96 atoms): 236 s on 8 vCPUs (AMD EPYC 9755).", "LDA single points in our DFT code, with a search for lower electronic states (96 atoms): 156 s on 8 vCPUs (AMD EPYC 9755).", "HSE06 single points in our DFT code, with a search for lower electronic states (96 atoms): 61 s on one H100.", "r²SCAN+rVV10 single points in our DFT code, with a search for lower electronic states and Berry phases (96 atoms): 2,432 s on 8 vCPUs (AMD EPYC 9755).", "r²SCAN single points in our DFT code, with a search for lower electronic states and Berry phases (96 atoms): 3,322 s on 8 vCPUs (AMD EPYC 9755).", "PBEsol single points in our DFT code, with a search for lower electronic states and Berry phases (96 atoms): 740 s on 8 vCPUs (AMD EPYC 9755).", "LDA single points in our DFT code, with a search for lower electronic states and Berry phases (96 atoms): 528 s on 8 vCPUs (AMD EPYC 9755)."]}